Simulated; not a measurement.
{"material": "amorphous SiO₂/largely crystalline HfO₂ with an oxide layer of 75% Ho and 25% Ti", "family": "dipole layers between amorphous silica and largely crystalline hafnia", "design": {"dopant": "Ti", "codopant": "Ho", "share": 75}, "added_cations_1e14_per_cm2": {"Ho": 5.44, "Ti": 1.81}, "method": "Learned potentials made this structure. NEP89 quenched the two films, and PET-MAD relaxed them, and then, with every mass set to 25 u, melted the middle of the stack at 5000 K, held it at 3200 K for 4.5 ps, cooled it to 1400 K in 9 ps and then to 100 K, and relaxed it. r²SCAN in our DFT code at 500 eV (PAW, Γ point, dipole correction) then relaxed it for up to 12 steps, towards 0.12 eV/Å. Atoms tagged 0 stayed where the potentials put them, and those tagged 2 moved as one body. The undoped stacks' and crystalline oxides' values were calculated beforehand in our DFT code, with the same PAW files. A threshold shift is the vacuum step of a blank, which is the same stack with a layer of HfO₂, less this stack's. The learned potential is poor for open 4f shells, so it melted Y in place of Ho, and only the DFT relaxation tells the two apart. There Ho is trivalent, with its 4f electrons held in the core, so their levels are left out of the gap.", "check_against_measurements": "This method missed its check: for six elements, differences between mean shifts were 0.32 V off, where 0.25 was allowed and predicting no change gives 0.44. That supports a large change's direction, and not its size. The other quantities are unchecked. No measured shift was compared for Ho. Measured with Ti alone, in other stacks: about +0.25 V for 1 nm of its oxide (Maeng et al., Applied Physics Letters 96, 082905, 2010).", "limits": "There is no silicon channel, gate metal or fixed charge, and the layer was put at the interface by hand. The potentials have no explicit long-range electrostatics. PET-MAD's energies favour large dipoles more than r²SCAN's do, so it probably exaggerates differences between layers. The slab's free faces can set its gap. The melt's height is fixed by an assumed volume for each oxide, which the added thickness mostly repeats.", "note": "This is one small glass. Its step scatters from glass to glass by 0.6 to 1.2 V, depending on the layer, so only the mean of many is a prediction. A state's shares are as our DFT code divides it among the atoms, and another division would give other shares.", "caution": "Some of these results are doubtful; see the notes after them.", "zero_of_the_shifts": "The blank only adds HfO₂ to HfO₂, which should shift nothing, yet its vacuum step lies 0.26 ± 0.05 V from that of the stack with no layer, for an unknown cause. So the zero of these shifts is unsure by about that much, and those from the blank were mostly more negative than the measured ones. This layer's mean shift is negative from the blank and positive from the stack with no layer, so the calculation doesn't show which way it moves a threshold.", "threshold_shift_of_all_cells_V": {"mean": -0.199, "standard_error": 0.074, "cells": 127, "mean_from_the_stack_with_no_layer": 0.061}, "r2SCAN": {"vacuum_step_hafnia_less_silica_eV": -1.491, "slab_gap_eV": 3.911, "highest_filled_state_shares": {"O": 0.95, "Si": 0.02, "Hf": 0.01, "Ho": 0.01, "Ti": 0.0}, "lowest_empty_state_shares": {"O": 0.21, "Si": 0.01, "Hf": 0.03, "Ho": 0.0, "Ti": 0.74}, "threshold_shift_V": 0.575, "largest_force_left_eV_per_angstrom": 0.097, "dopants": {"Ho": {"effective_coordination_number": 5.17, "oxygen_bond_angstrom": 2.227, "share_of_its_oxygens_on_Si": 0.71, "share_of_its_oxygens_on_Hf": 0.29}, "Ti": {"effective_coordination_number": 4.26, "oxygen_bond_angstrom": 1.847, "share_of_its_oxygens_on_Si": 0.56, "share_of_its_oxygens_on_Hf": 0.33}}, "Si_O_Si_bridges": 38, "oxygens_on_one_Si": 19, "O_O_bonds": 0}, "structure_from_the_learned_potentials": {"cell_angstrom": [10.5, 10.5, 30.0], "elements": "O O O O O O O O O O Si O O Si O Si O Si Si Si O O Si O Si Si O O O O O O O O O Si Si Si Si O O O O Si Si Si Si O O O O O O Si O Si Si Si O Si Si O O O Si O O O O O O O O O Hf O O Hf O O O O Hf Hf O Hf Hf O O O O O O O Hf Hf Hf O O O Hf O O O O Hf O O O O O Hf Hf O O O O Hf O O O Hf Hf O O Hf Hf O O O Hf O Hf O O Hf Hf O Hf O Hf O O O Ho O Ho O O O O Ho O O Ti Ti Ho O O O Ho O Ho O O", "tags": "111111010110011001101100110001111110100000001100101011010100010101000000212212122222111121121111122112211112221212222211212122112222211111212211111111111111111111111", "positions_angstrom": [[9.121, 4.954, 14.244], [9.77, 9.172, 15.46], [9.556, 10.214, 11.276], [1.362, 0.514, 10.333], [9.044, 7.48, 13.564], [4.574, 8.66, 15.715], [4.453, 9.65, 7.156], [8.077, 3.664, 16.448], [8.537, 1.467, 6.707], [7.894, 7.28, 10.287], [4.211, 4.512, 14.892], [7.376, 3.233, 5.394], [0.946, 4.693, 7.396], [2.386, 2.457, 13.676], [5.648, 10.453, 10.841], [6.876, 3.673, 9.318], [5.668, 2.308, 6.919], [6.992, 0.763, 13.723], [1.199, 2.123, 10.725], [7.638, 4.477, 6.435], [7.331, 4.949, 10.314], [6.986, 2.151, 9.828], [7.037, 1.801, 6.179], [3.736, 7.984, 9.215], [6.712, 2.973, 15.965], [10.434, 10.292, 9.914], [4.227, 7.091, 6.808], [0.634, 2.072, 6.987], [2.06, 8.692, 7.289], [0.879, 6.077, 13.448], [3.75, 3.309, 13.88], [5.487, 7.013, 11.409], [7.82, 1.458, 12.456], [10.139, 2.268, 11.275], [3.37, 4.487, 16.241], [10.15, 5.696, 7.42], [9.786, 6.063, 13.267], [1.544, 3.213, 7.725], [5.978, 0.838, 9.566], [6.539, 0.26, 5.802], [0.088, 8.867, 9.122], [5.784, 6.479, 8.785], [7.687, 3.846, 7.933], [4.573, 2.698, 8.045], [8.544, 8.662, 14.603], [6.405, 6.604, 10.238], [0.469, 8.68, 7.54], [9.09, 5.178, 6.294], [7.466, 7.94, 15.591], [5.279, 3.87, 8.96], [7.76, 9.837, 13.821], [10.352, 9.984, 6.764], [2.094, 2.483, 12.034], [9.388, 1.083, 12.174], [9.738, 0.863, 8.894], [3.025, 8.406, 16.231], [5.798, 6.813, 7.177], [8.806, 5.947, 10.317], [4.536, 1.378, 9.001], [9.944, 0.983, 7.294], [3.575, 8.362, 7.626], [9.573, 5.665, 11.663], [6.461, 5.6, 6.348], [2.631, 0.975, 14.305], [6.073, 9.755, 7.019], [5.443, 0.63, 13.982], [9.519, 5.755, 8.913], [6.605, 8.215, 6.867], [3.15, 3.108, 7.384], [6.627, 10.364, 8.435], [1.504, 2.949, 9.313], [10.481, 7.232, 7.022], [4.695, 1.323, 22.788], [2.978, 7.146, 17.179], [1.193, 8.044, 24.178], [1.19, 9.298, 22.595], [8.301, 10.272, 18.777], [6.442, 5.46, 23.078], [4.622, 0.346, 19.072], [1.195, 6.573, 22.79], [6.441, 4.085, 24.548], [8.189, 9.3, 22.595], [9.943, 5.461, 23.078], [4.695, 2.793, 24.18], [1.224, 3.134, 14.655], [1.386, 3.884, 20.482], [9.954, 0.967, 18.663], [9.89, 7.854, 20.858], [8.192, 6.576, 22.788], [10.034, 5.79, 17.289], [0.848, 2.353, 19.289], [1.196, 4.047, 22.598], [5.123, 8.14, 18.667], [6.547, 0.014, 20.782], [2.941, 6.551, 19.029], [1.128, 8.967, 20.509], [2.715, 1.072, 19.127], [2.945, 1.645, 24.606], [2.942, 4.086, 24.556], [8.476, 2.243, 19.24], [7.973, 3.781, 20.407], [9.938, 1.646, 24.605], [2.945, 6.896, 24.606], [6.429, 5.15, 21.001], [1.118, 10.258, 18.91], [6.436, 6.544, 19.296], [4.673, 5.378, 19.106], [6.442, 9.336, 24.553], [8.193, 1.328, 22.779], [4.693, 6.575, 22.786], [2.869, 10.433, 20.954], [9.94, 0.21, 23.079], [4.672, 3.989, 20.523], [6.442, 6.894, 24.605], [9.943, 6.896, 24.604], [4.699, 9.299, 22.593], [4.69, 4.048, 22.597], [2.942, 0.21, 23.078], [3.104, 7.987, 20.46], [10.372, 1.56, 16.73], [1.192, 1.323, 22.795], [4.767, 9.233, 20.419], [4.694, 8.044, 24.178], [9.98, 4.82, 20.713], [2.943, 9.337, 24.547], [8.193, 2.794, 24.174], [6.606, 0.988, 18.814], [6.156, 2.734, 20.029], [8.193, 4.052, 22.592], [6.447, 1.643, 24.602], [8.192, 8.045, 24.179], [9.941, 4.088, 24.549], [6.445, 0.208, 23.077], [2.909, 5.217, 21.005], [7.989, 5.111, 18.998], [9.853, 6.365, 19.156], [8.264, 9.051, 20.475], [6.447, 7.961, 20.797], [1.193, 2.796, 24.182], [2.048, 8.23, 14.945], [2.944, 5.458, 23.082], [9.938, 9.338, 24.55], [9.937, 10.456, 20.891], [1.67, 4.905, 18.801], [0.905, 10.458, 15.314], [6.263, 10.108, 17.175], [9.539, 2.829, 14.892], [5.806, 4.114, 15.213], [1.068, 7.444, 19.116], [3.136, 2.69, 20.331], [3.946, 5.924, 14.118], [4.272, 8.794, 11.065], [2.952, 1.916, 17.35], [8.252, 7.608, 18.933], [6.013, 8.348, 16.826], [2.469, 6.955, 13.637], [4.392, 0.641, 15.925], [5.922, 2.144, 17.093], [10.121, 1.043, 13.627], [7.44, 1.883, 14.904], [1.664, 3.58, 16.949], [2.626, 9.886, 16.744], [8.194, 5.843, 16.269], [6.361, 6.514, 17.263], [2.726, 8.006, 12.312]]}, "structure_after_r2SCAN": {"cell_angstrom": [10.5, 10.5, 30.0], "elements": "O O O O O O O O O O Si O O Si O Si O Si Si Si O O Si O Si Si O O O O O O O O O Si Si Si Si O O O O Si Si Si Si O O O O O O Si O Si Si Si O Si Si O O O Si O O O O O O O O O Hf O O Hf O O O O Hf Hf O Hf Hf O O O O O O O Hf Hf Hf O O O Hf O O O O Hf O O O O O Hf Hf O O O O Hf O O O Hf Hf O O Hf Hf O O O Hf O Hf O O Hf Hf O Hf O Hf O O O Ho O Ho O O O O Ho O O Ti Ti Ho O O O Ho O Ho O O", "tags": "111111010110011001101100110001111110100000001100101011010100010101000000212212122222111121121111122112211112221212222211212122112222211111212211111111111111111111111", "positions_angstrom": [[9.119, 4.979, 14.136], [9.808, 9.218, 15.324], [9.57, 10.204, 11.257], [1.372, 0.504, 10.312], [9.134, 7.525, 13.402], [4.607, 8.709, 15.463], [4.453, 9.65, 7.156], [8.095, 3.664, 16.297], [8.537, 1.467, 6.707], [7.892, 7.287, 10.289], [4.248, 4.565, 14.752], [7.376, 3.233, 5.394], [0.946, 4.693, 7.396], [2.419, 2.502, 13.574], [5.667, 10.456, 10.845], [6.876, 3.673, 9.318], [5.668, 2.308, 6.919], [7.008, 0.78, 13.579], [1.204, 2.112, 10.686], [7.638, 4.477, 6.435], [7.321, 4.96, 10.312], [6.99, 2.15, 9.81], [7.037, 1.801, 6.179], [3.736, 7.984, 9.215], [6.73, 3.0, 15.778], [10.444, 10.288, 9.9], [4.227, 7.091, 6.808], [0.634, 2.072, 6.987], [2.06, 8.692, 7.289], [0.915, 6.053, 13.389], [3.779, 3.363, 13.746], [5.476, 7.045, 11.393], [7.83, 1.483, 12.325], [10.147, 2.273, 11.217], [3.41, 4.517, 16.101], [10.15, 5.696, 7.42], [9.826, 6.074, 13.179], [1.544, 3.213, 7.725], [5.978, 0.838, 9.566], [6.539, 0.26, 5.802], [0.088, 8.867, 9.122], [5.784, 6.479, 8.785], [7.687, 3.846, 7.933], [4.573, 2.698, 8.045], [8.605, 8.693, 14.443], [6.402, 6.616, 10.235], [0.469, 8.68, 7.54], [9.09, 5.178, 6.294], [7.524, 7.925, 15.389], [5.279, 3.87, 8.96], [7.785, 9.857, 13.679], [10.352, 9.984, 6.764], [2.122, 2.508, 11.952], [9.394, 1.094, 12.107], [9.738, 0.863, 8.894], [3.071, 8.452, 16.006], [5.798, 6.813, 7.177], [8.796, 5.956, 10.298], [4.536, 1.378, 9.001], [9.944, 0.983, 7.294], [3.575, 8.362, 7.626], [9.621, 5.645, 11.595], [6.461, 5.6, 6.348], [2.657, 1.023, 14.195], [6.073, 9.755, 7.019], [5.46, 0.675, 13.84], [9.519, 5.755, 8.913], [6.605, 8.215, 6.867], [3.15, 3.108, 7.384], [6.627, 10.364, 8.435], [1.504, 2.949, 9.313], [10.481, 7.232, 7.022], [4.73, 1.302, 22.514], [3.016, 7.17, 16.92], [1.228, 8.023, 23.904], [1.226, 9.277, 22.321], [8.327, 10.279, 18.519], [6.477, 5.439, 22.804], [4.658, 0.371, 18.822], [1.23, 6.552, 22.516], [6.476, 4.064, 24.274], [8.224, 9.279, 22.321], [9.978, 5.44, 22.804], [4.73, 2.772, 23.906], [1.243, 3.19, 14.517], [1.422, 3.882, 20.225], [9.981, 0.961, 18.455], [9.918, 7.853, 20.58], [8.227, 6.554, 22.514], [10.071, 5.798, 17.032], [0.887, 2.339, 19.067], [1.231, 4.026, 22.324], [5.165, 8.177, 18.402], [6.58, 0.019, 20.521], [2.962, 6.541, 18.757], [1.168, 8.954, 20.233], [2.737, 1.072, 18.876], [2.98, 1.624, 24.331], [2.977, 4.065, 24.282], [8.52, 2.25, 19.023], [8.011, 3.813, 20.132], [9.973, 1.625, 24.331], [2.98, 6.875, 24.332], [6.462, 5.16, 20.727], [1.138, 10.249, 18.647], [6.457, 6.558, 19.026], [4.703, 5.393, 18.844], [6.477, 9.315, 24.279], [8.228, 1.307, 22.505], [4.728, 6.554, 22.512], [2.897, 10.42, 20.681], [9.975, 0.189, 22.805], [4.708, 3.996, 20.25], [6.476, 6.873, 24.331], [9.978, 6.875, 24.33], [4.734, 9.278, 22.319], [4.725, 4.027, 22.323], [2.977, 0.189, 22.804], [3.142, 7.982, 20.175], [10.415, 1.595, 16.535], [1.227, 1.302, 22.521], [4.793, 9.24, 20.145], [4.729, 8.023, 23.904], [10.008, 4.827, 20.451], [2.978, 9.316, 24.273], [8.228, 2.773, 23.9], [6.64, 1.007, 18.581], [6.196, 2.758, 19.749], [8.228, 4.031, 22.318], [6.482, 1.622, 24.328], [8.227, 8.024, 23.905], [9.976, 4.067, 24.275], [6.48, 0.187, 22.803], [2.942, 5.219, 20.734], [8.014, 5.129, 18.708], [9.891, 6.372, 18.889], [8.288, 9.042, 20.2], [6.476, 7.966, 20.531], [1.228, 2.775, 23.908], [2.068, 8.329, 14.736], [2.979, 5.437, 22.808], [9.973, 9.316, 24.276], [9.967, 10.456, 20.619], [1.673, 4.911, 18.551], [0.942, 10.505, 15.194], [6.294, 10.133, 16.92], [9.568, 2.854, 14.782], [5.85, 4.163, 15.036], [1.102, 7.448, 18.845], [3.178, 2.699, 20.061], [3.987, 5.981, 13.988], [4.281, 8.804, 11.033], [2.975, 1.933, 17.116], [8.277, 7.616, 18.648], [6.055, 8.372, 16.566], [2.479, 6.97, 13.502], [4.423, 0.661, 15.758], [5.911, 2.168, 16.882], [10.125, 1.074, 13.557], [7.474, 1.908, 14.747], [1.694, 3.586, 16.746], [2.695, 9.912, 16.583], [8.194, 5.83, 16.094], [6.342, 6.527, 17.003], [2.661, 7.984, 12.137]]}, "notes_on_the_results": {"known_limit": "Where our DFT code holds a lanthanide's 4f shell in the core, it uses pslibrary's PAW files with an added f projector. That projector was set by agreement with VASP, so a repeat in VASP isn't wholly independent. "}, "run_times": ["melt and quench of 2 cells with the learned potential PET-MAD, 64 runs (165 atoms): 2,099 to 6,058 s each on 4 vCPUs (AMD EPYC, Intel Xeon).", "r²SCAN relaxation in our DFT code, 128 runs (165 atoms): 140 to 911 s each on 16 vCPUs (AMD EPYC, Intel Xeon).", "HSE06 single point in our DFT code, 4 runs (165 atoms): 481 to 736 s each on 16 vCPUs (AMD EPYC)."]}